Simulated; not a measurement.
{"formula": "CaPd2In7", "space_group": "I4/mmm", "property": "relaxed structure and formation energy", "method": {"name": "r²SCAN", "program": "dft", "known_error": "On alloys and other crystals with few anions or none in our tests, it missed measured formation enthalpies by 0.05 eV per atom and volumes by 1.5% on average. Its competing phases and elements may have used any of our builds. Put on one zero, their energies agreed within 0.13 meV per atom in nine of ten, but about one magnetic run in fifty ended in another state."}, "notes": ["A learned potential took the relaxation's first steps, and DFT finished it. No distortion of lower symmetry was looked for, except any that an order of spins or orbitals brings, so the crystal may be unstable against one.", "The hull is built from a list of measured and predicted phases of these elements, in the same method. Most of those were relaxed by a learned potential and then loosely by DFT, which in a few left the potential's cell as it was.", "In our tests the cohesive energies of 22 transition metals missed by 0.4 eV per atom on average, and a compound carries its elements' errors in proportion.", "The states at the Fermi level are averaged over about 0.1 eV.", "A label such as In1 counts that element's sites, in the structure's order.", "The formation energy is relative to fcc Ca, fcc Pd (ferromagnetic in r²SCAN, unlike the real metal; the moments lower that metal by about 10 meV per Pd atom) and tetragonal In.", "Our list of phases has no other structure of this formula, so none was compared."], "values": {"formation_energy_eV_per_atom": -0.469, "energy_above_hull_meV_per_atom": 15, "cohesive_energy_eV_per_atom": 3.18, "band_gap_eV": 0.0, "states_at_fermi_level_per_eV_per_atom": 0.31, "unenhanced_sommerfeld_coefficient_mJ_per_K2_per_mol_of_atoms": 0.72, "density_g_per_cm3": 7.57, "volume_Å3_per_atom": 23.17, "magnetic_order": "none", "dimensions_of_bonding": 3, "is_polar": false, "nearest_neighbours_Å": {"Pd–In": 2.74, "In–In": 3.11, "Ca–In": 3.26}, "neighbours": {"Ca": "12 In (8 at 3.26 and 4 at 3.27 Å) [cuboctahedron]", "Pd": "8 In (4 at 2.74 and 4 at 2.83 Å) [cube]", "In1": "8 In at 3.26 Å and 4 Ca at 3.27 Å [cuboctahedron]", "In2": "4 Pd at 2.83 Å and 6 In (2 at 3.11 and 4 at 3.27 Å)", "In3": "2 Pd at 2.74 Å (115° apart), 7 In (1 at 3.11, 2 at 3.26 and 4 at 3.27 Å) and 2 Ca at 3.26 Å"}, "shortest_distances_of_other_pairs_Å": {"Ca–Pd": 3.78}, "lowest_mixture_of_other_formulas": [{"formula": "Pd3In7", "space_group": "Im-3m", "share_of_atoms": 0.667, "formation_energy_eV_per_atom": -0.458, "structure_is_from": "the Materials Project"}, {"formula": "CaIn2", "space_group": "P6_3/mmc", "share_of_atoms": 0.3, "formation_energy_eV_per_atom": -0.594, "structure_is_from": "the Materials Project"}, {"formula": "In", "share_of_atoms": 0.033}], "energy_above_that_mixture_meV_per_atom": 15}, "structure": {"cell": {"a": 4.623, "c": 21.679}, "sites": [["Ca", "2a", 0, 0, 0], ["Pd", "4e", 0, 0, 0.1743], ["In", "2b", 0, 0, 0.5], ["In", "4d", 0, 0.5, 0.25], ["In", "8g", 0, 0.5, 0.1063]], "relaxed_in": "r²SCAN", "before_relaxation": {"source": "a calculated one, made by putting other elements into a structure from the Materials Project or the Crystallography Open Database and relaxing it with the learned potential PET-OMat", "space_group": "I4/mmm", "cell": {"a": 4.698, "c": 21.703}, "sites": [["Ca", "2a", 0, 0, 0], ["Pd", "4e", 0, 0, 0.1736], ["In", "2b", 0, 0, 0.5], ["In", "4d", 0, 0.5, 0.25], ["In", "8g", 0, 0.5, 0.1058]]}}, "notes_on_the_results": {"notes": ["No moments survive from a start with parallel spins."]}, "run_times": {"relaxation_and_ground_state": ["The learned potential PET-MAD, first guess at the structure, which DFT may not use (10 atoms): 13 s on 4 vCPUs (Intel Xeon).", "r²SCAN single point, 4 runs (10 atoms): from 8 s (144 k-points, light settings) to 20 s (512 k-points) on 4 vCPUs (AMD EPYC), summing to 56 s.", "r²SCAN relaxation, 2 runs (10 atoms, 4 steps): 10 s (243 k-points) and 13 s (512 k-points) on 16 vCPUs (AMD EPYC).", "r²SCAN single point with band energies (10 atoms, 243 k-points, bands at 127 k-points): 13 s on 16 vCPUs (AMD EPYC).", "Together these used 14 vCPU-minutes."]}}